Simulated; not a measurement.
{"material": "V₃B₂ on Si(110)", "family": "metallic compounds on silicon and germanium", "design": {"semiconductor": "Si", "face": "(110)", "contact": "V3B2"}, "name": "V₃B₂ on Si(110)", "semiconductor": "Si", "semiconductor_face": "(110)", "contact": "V3B2", "contact_structure": "relaxed from COD 1510850", "contact_space_group": "P4/mbm", "spin": "none, so any magnetic order is left out", "terminating_element": null, "segregated_element": null, "method": "Periodic cells of alternating semiconductor and contact, each with two interfaces and its own orientation of the contact, which takes the strain. The learned potential PET-MAD chose each cell's endings and arrangement. Our DFT code then relaxed all but the semiconductor's middle in r²SCAN (PAW, 480 eV). A barrier joins r²SCAN's Fermi level to the bulk's HSE06 band edges through the electrostatic potential in that middle, with spin–orbit coupling in the valence edge. It and the interface energy are means of the cell's two interfaces. The interface energy is against the bulk semiconductor and the strained contact, whose strain energy is the learned potential's, at the chemical potentials given, which are in the middle of any range that is left free, and against the pure element for any added atoms. That with no reservoir has each cell at the potentials that favour it least, of those that the two crystals allow. A relaxation has settled once its forces are under 0.12 eV/Å and the next step promises under 0.03 eV, or once they are under 0.35 eV/Å and two steps have gained under 0.03 eV.", "check_against_measurements": {"summary": "This method failed its comparison with measurements on such contacts. Against published barriers of 12 compound contacts on Si and Ge, half of them sputtered nitrides and most with one reading, it was 0.30 eV off (root mean square). The difference between two contacts was 0.36 eV off, which is worse than the 0.26 eV of predicting none, and had the right sign in only 7 of 18 pairs that differ by 0.2 eV or more. Three of the nitrides, including the worst miss, had an amorphous layer at the interface, which the calculation lacks, but it fails without them too. SiGe and interface energies are unchecked. So these values are this method's, and aren't known to be a real contact's.", "properties": {}}, "notes": ["with one cell, the barrier is that of the arrangement found, and another search could give a different one", "every interface is clean and at 0 K; the search lets the outer 3 to 4 Å of each crystal mix, which for a reactive metal can take up most or all of the contact, as that may be only 11 Å thick", "the search is short and can miss the lowest arrangement, and the barriers have no image lowering or band bending", "the k-mesh is shifted to leave out the zone's centre, so states at a band's very edge aren't sampled; a negative barrier means that the Fermi level lies in the band, and its size is rough", "VASP supplied the band edges' small steps from the k-mesh to the true extrema, and the spin–orbit shift"], "electron_barrier_eV": 0.54, "hole_barrier_eV": 0.57, "hse06_band_gap_eV": 1.12, "interface_energy_J_per_m2": 1.18, "interface_energy_with_no_reservoir_J_per_m2": 1.84, "values_are": "means over the cells", "cells_without_a_result": 0, "barrier_standard_error_eV": 0.14, "barrier_standard_error_is": "from the 0.14 eV by which such a contact's cells usually scatter", "chemical_potentials_against_the_elements_eV": {"Si": 0.0, "V": -0.66, "B": -0.99}, "cells": [{"contact_face": "(100)", "contact_strains_percent": [3.4, -1.6], "area_angstrom2": 104.6, "formula": "B48Si133V85", "electron_barrier_eV": 0.54, "hole_barrier_eV": 0.57, "interface_energy_J_per_m2": 1.18, "k_mesh": [4, 2, 1], "largest_force_eV_per_angstrom": 0.07, "relaxation_settled": true, "thickest_mixed_layer_angstrom": 0.3, "contact_atoms": 133, "contact_atoms_over_3.6_angstrom_from_the_semiconductors": 73, "structure_from_the_learned_potential": {"lattice_angstrom": [[3.846, 5.44, 0.0], [-11.539, 10.879, 0.0], [-2.593, 1.247, 37.229]], "species": ["V", "V", "V", "V", "V", "V", "B", "B", "B", "B", "B", "B", "V", "V", "V", "V", "V", "V", "B", "B", "B", "B", "B", "B", "V", "V", "V", "V", "V", "V", "V", "V", "V", "V", "V", "V", "Si", "Si", "Si", "Si", "Si", "Si", "Si", "Si", "Si", "Si", "Si", "V", "Si", "Si", "Si", "Si", "Si", "Si", "Si", "Si", "Si", "Si", "Si", "Si", "Si", "Si", "Si", "Si", "Si", "Si", "Si", "Si", "Si", "Si", "Si", "Si", "Si", "Si", "Si", "Si", "Si", "Si", "Si", "Si", "Si", "Si", "Si", "Si", "Si", "Si", "Si", "Si", "Si", "Si", "Si", "Si", "Si", "Si", "Si", "Si", "Si", "Si", "Si", "Si", "Si", "Si", "Si", "Si", "Si", "Si", "Si", "Si", "Si", "Si", "Si", "Si", "Si", "Si", "Si", "Si", "Si", "Si", "Si", "Si", "Si", "Si", "Si", "Si", "Si", "Si", "Si", "Si", "Si", "Si", "Si", "Si", "Si", "Si", "Si", "Si", "Si", "Si", "Si", "Si", "Si", "Si", "Si", "Si", "Si", "Si", "Si", "Si", "Si", "Si", "Si", "Si", "Si", "Si", "Si", "Si", "Si", "Si", "Si", "Si", "Si", "Si", "Si", "Si", "Si", "Si", "Si", "Si", "Si", "Si", "V", "V", "V", "V", "V", "V", "V", "V", "V", "V", "V", "V", "B", "B", "B", "B", "B", "B", "V", "V", "V", "V", "V", "V", "B", "B", "B", "B", "B", "B", "V", "V", "V", "V", "V", "V", "V", "V", "V", "V", "V", "V", "B", "B", "B", "B", "B", "B", "V", "V", "V", "V", "V", "V", "B", "B", "B", "B", "B", "B", "V", "V", "V", "V", "V", "V", "V", "V", "V", "V", "V", "V", "B", "B", "B", "B", "B", "B", "V", "V", "V", "V", "V", "V", "B", "B", "B", "B", "B", "B", "V", "V", "V", "V", "V", "V"], "cartesian_positions_angstrom": [[2.371, 5.231, -15.434], [1.09, 7.956, -15.419], [-7.889, 13.4, -15.414], [-4.051, 5.247, -15.373], [-6.606, 10.689, -15.371], [-5.333, 7.972, -15.351], [-1.913, 4.647, -15.001], [-0.623, 1.918, -15.013], [-7.033, 15.542, -15.002], [-5.752, 12.843, -14.971], [-3.199, 7.388, -14.96], [-4.47, 10.116, -14.942], [0.074, 5.697, -14.345], [-2.485, 11.182, -14.293], [-8.889, 11.171, -14.321], [1.354, 2.979, -14.333], [-1.211, 8.445, -14.304], [-7.614, 8.475, -14.285], [2.052, 6.748, -13.824], [-8.211, 14.92, -13.813], [-3.07, 4.048, -13.775], [-6.923, 12.238, -13.771], [-4.375, 6.779, -13.737], [-5.63, 9.515, -13.718], [-0.967, 3.408, -13.418], [-2.257, 6.146, -13.398], [-6.1, 14.373, -13.381], [0.314, 0.686, -13.388], [-4.817, 11.652, -13.35], [-3.534, 8.896, -13.337], [0.375, 7.578, -12.697], [1.681, 4.847, -12.654], [-8.562, 13.043, -12.566], [-4.685, 4.877, -12.503], [-7.252, 10.406, -12.479], [-5.996, 7.658, -12.383], [-3.058, 10.873, -11.822], [-0.532, 5.334, -11.812], [0.781, 2.632, -11.738], [-3.831, 7.036, -11.709], [-8.233, 8.296, -11.725], [-1.35, 1.599, -11.722], [-1.749, 8.115, -11.649], [-6.43, 12.57, -11.632], [-7.73, 15.141, -11.637], [-2.592, 4.18, -11.621], [-5.126, 9.801, -11.484], [-9.462, 10.863, -11.472], [-5.845, 6.783, -9.892], [-7.672, 10.816, -9.744], [-9.591, 12.489, -9.729], [-3.857, 5.385, -9.72], [-0.03, 5.595, -9.544], [-2.001, 6.93, -9.533], [-11.348, 10.816, -9.507], [-3.987, 10.844, -9.502], [2.066, 6.68, -9.483], [-5.828, 12.253, -9.394], [-5.805, 8.09, -7.807], [-7.673, 9.51, -7.748], [-0.006, 4.108, -7.718], [1.951, 2.794, -7.71], [-3.841, 4.066, -7.735], [-1.892, 2.743, -7.691], [-3.91, 9.467, -7.641], [-7.626, 14.963, -7.593], [-1.956, 8.213, -7.618], [-5.742, 13.636, -7.562], [-5.764, 12.214, -5.721], [-1.924, 6.791, -5.752], [-5.779, 6.795, -5.814], [-9.597, 12.251, -5.797], [1.923, 6.818, -5.768], [-7.683, 10.866, -5.799], [-3.849, 5.435, -5.795], [-3.854, 10.871, -5.754], [-11.535, 10.92, -5.73], [0.007, 5.448, -5.772], [-7.693, 9.519, -3.846], [-3.846, 4.08, -3.846], [-3.846, 9.519, -3.846], [-7.693, 14.959, -3.846], [0.0, 4.08, -3.846], [-5.77, 13.599, -3.846], [-1.923, 8.159, -3.846], [-5.77, 8.159, -3.846], [-9.616, 13.599, -3.846], [-1.923, 2.72, -3.846], [-5.77, 12.239, -1.923], [-1.923, 6.8, -1.923], [-5.77, 6.8, -1.923], [-9.616, 12.239, -1.923], [1.923, 6.8, -1.923], [-7.693, 10.879, -1.923], [-3.846, 5.44, -1.923], [-3.846, 10.879, -1.923], [-11.539, 10.879, -1.923], [0.0, 5.44, -1.923], [-7.693, 9.519, 0.0], [-3.846, 4.08, 0.0], [-3.846, 9.519, 0.0], [-7.693, 14.959, 0.0], [0.0, 4.08, 0.0], [-5.77, 13.599, 0.0], [-1.923, 8.159, 0.0], [-5.77, 8.159, 0.0], [-9.616, 13.599, 0.0], [-1.923, 2.72, 0.0], [-5.77, 12.239, 1.923], [-1.923, 6.8, 1.923], [-5.77, 6.8, 1.923], [-9.616, 12.239, 1.923], [1.923, 6.8, 1.923], [-7.693, 10.879, 1.923], [-3.846, 5.44, 1.923], [-3.846, 10.879, 1.923], [-11.539, 10.879, 1.923], [0.0, 5.44, 1.923], [-7.693, 9.519, 3.846], [-3.846, 4.08, 3.846], [-3.846, 9.519, 3.846], [-7.693, 14.959, 3.846], [0.0, 4.08, 3.846], [-5.77, 13.599, 3.846], [-1.923, 8.159, 3.846], [-5.77, 8.159, 3.846], [-9.616, 13.599, 3.846], [-1.923, 2.72, 3.846], [-5.775, 12.239, 5.759], [-1.908, 6.794, 5.741], [-5.759, 6.812, 5.804], [-9.625, 12.21, 5.742], [1.897, 6.791, 5.808], [-7.691, 10.872, 5.772], [-3.83, 5.445, 5.808], [-3.842, 10.903, 5.732], [-11.56, 10.869, 5.794], [-0.017, 5.427, 5.753], [-3.805, 9.481, 7.581], [-1.852, 8.237, 7.586], [-0.081, 3.986, 7.609], [1.868, 2.735, 7.613], [-5.768, 13.613, 7.67], [-7.707, 9.507, 7.701], [-7.718, 14.918, 7.716], [-5.76, 8.183, 7.75], [-3.796, 4.14, 7.791], [-1.989, 2.636, 7.804], [-3.717, 10.813, 9.45], [-5.701, 12.101, 9.444], [-1.795, 6.907, 9.458], [-7.776, 10.994, 9.515], [-0.131, 5.303, 9.501], [-9.744, 12.315, 9.522], [-7.748, 16.198, 9.716], [-5.727, 6.888, 9.755], [-3.768, 5.474, 9.835], [1.83, 6.727, 9.854], [-1.285, 4.21, 11.458], [-3.927, 9.657, 11.526], [-6.445, 14.961, 11.613], [-0.562, 8.042, 11.636], [-9.464, 13.452, 11.646], [-5.189, 12.406, 11.69], [-2.641, 6.963, 11.671], [-6.966, 8.096, 11.742], [-0.001, 1.476, 11.708], [-8.22, 10.657, 11.787], [0.776, 5.302, 11.808], [-1.836, 10.73, 11.871], [-2.165, 2.084, 12.378], [-3.438, 4.79, 12.396], [2.997, 4.76, 12.491], [-4.77, 7.539, 12.506], [-6.004, 10.222, 12.66], [-7.324, 12.914, 12.674], [0.29, 3.332, 13.328], [-1.008, 6.06, 13.333], [-2.29, 8.78, 13.363], [-9.964, 11.475, 13.389], [-3.579, 11.49, 13.41], [-8.689, 8.758, 13.442], [-1.821, 3.942, 13.696], [-0.549, 1.218, 13.732], [-6.938, 14.821, 13.773], [-3.13, 6.662, 13.746], [-4.383, 9.382, 13.799], [-5.665, 12.104, 13.829], [0.043, 8.332, 14.252], [-8.925, 13.771, 14.296], [-6.36, 8.325, 14.318], [1.336, 5.614, 14.283], [-5.076, 5.611, 14.312], [-7.64, 11.039, 14.34], [-0.66, 4.546, 14.925], [0.622, 1.831, 14.953], [-1.941, 7.27, 14.944], [-3.216, 9.987, 14.99], [-9.634, 9.986, 15.003], [-4.498, 12.706, 15.022], [-1.52, 2.409, 15.335], [-2.8, 5.121, 15.34], [-7.925, 16.014, 15.368], [-4.076, 7.841, 15.389], [-6.635, 13.294, 15.422], [-5.346, 10.569, 15.433], [-6.629, 6.488, 16.183], [-7.915, 9.21, 16.197], [-9.201, 11.93, 16.176], [1.056, 3.77, 16.144], [-0.223, 6.487, 16.131], [-1.501, 9.206, 16.151], [-7.084, 11.344, 16.578], [-8.369, 14.065, 16.551], [1.889, 5.902, 16.527], [-3.239, 3.178, 16.516], [-4.517, 5.897, 16.544], [-5.801, 8.62, 16.569], [-5.081, 12.407, 17.226], [-10.213, 9.691, 17.209], [0.043, 1.528, 17.177], [-1.237, 4.242, 17.159], [-2.517, 6.958, 17.174], [-3.797, 9.681, 17.207], [-6.932, 8.029, 17.835], [-8.218, 10.753, 17.835], [-9.502, 13.472, 17.809], [0.755, 5.308, 17.787], [-0.524, 8.024, 17.787], [-1.804, 10.744, 17.812], [-6.096, 10.163, 18.233], [-7.379, 12.888, 18.226], [2.881, 4.728, 18.2], [1.601, 7.443, 18.181], [-3.526, 4.718, 18.187], [-4.811, 7.438, 18.212], [-3.531, 11.523, 19.028], [-8.658, 8.806, 19.036], [-9.94, 11.524, 19.018], [0.315, 3.36, 18.994], [-0.97, 6.077, 18.986], [-2.252, 8.798, 19.003], [-5.656, 12.113, 19.433], [-6.933, 14.833, 19.419], [-0.522, 1.23, 19.393], [-1.804, 3.945, 19.381], [-3.09, 6.664, 19.392], [-4.374, 9.389, 19.419], [-6.368, 8.328, 20.049], [-7.645, 11.049, 20.054], [-8.926, 13.767, 20.029], [1.331, 5.603, 20.004], [0.048, 8.318, 19.999], [-5.084, 5.602, 20.021], [-4.521, 12.708, 20.693], [-9.647, 9.99, 20.689], [0.613, 1.824, 20.663], [-0.673, 4.536, 20.647], [-1.956, 7.254, 20.648], [-3.239, 9.979, 20.676], [-5.354, 10.574, 21.078], [-6.632, 13.299, 21.08], [-7.912, 16.015, 21.052], [-1.503, 2.405, 21.033], [-2.791, 5.117, 21.031], [-4.075, 7.843, 21.053]]}, "structure_relaxed_in_r2scan": {"lattice_angstrom": [[3.846, 5.44, 0.0], [-11.539, 10.879, 0.0], [-2.617, 1.25, 37.3]], "species": ["V", "V", "V", "V", "V", "V", "B", "B", "B", "B", "B", "B", "V", "V", "V", "V", "V", "V", "B", "B", "B", "B", "B", "B", "V", "V", "V", "V", "V", "V", "V", "V", "V", "V", "V", "V", "Si", "Si", "Si", "Si", "Si", "Si", "Si", "Si", "Si", "Si", "Si", "V", "Si", "Si", "Si", "Si", "Si", "Si", "Si", "Si", "Si", "Si", "Si", "Si", "Si", "Si", "Si", "Si", "Si", "Si", "Si", "Si", "Si", "Si", "Si", "Si", "Si", "Si", "Si", "Si", "Si", "Si", "Si", "Si", "Si", "Si", "Si", "Si", "Si", "Si", "Si", "Si", "Si", "Si", "Si", "Si", "Si", "Si", "Si", "Si", "Si", "Si", "Si", "Si", "Si", "Si", "Si", "Si", "Si", "Si", "Si", "Si", "Si", "Si", "Si", "Si", "Si", "Si", "Si", "Si", "Si", "Si", "Si", "Si", "Si", "Si", "Si", "Si", "Si", "Si", "Si", "Si", "Si", "Si", "Si", "Si", "Si", "Si", "Si", "Si", "Si", "Si", "Si", "Si", "Si", "Si", "Si", "Si", "Si", "Si", "Si", "Si", "Si", "Si", "Si", "Si", "Si", "Si", "Si", "Si", "Si", "Si", "Si", "Si", "Si", "Si", "Si", "Si", "Si", "Si", "Si", "Si", "Si", "Si", "V", "V", "V", "V", "V", "V", "V", "V", "V", "V", "V", "V", "B", "B", "B", "B", "B", "B", "V", "V", "V", "V", "V", "V", "B", "B", "B", "B", "B", "B", "V", "V", "V", "V", "V", "V", "V", "V", "V", "V", "V", "V", "B", "B", "B", "B", "B", "B", "V", "V", "V", "V", "V", "V", "B", "B", "B", "B", "B", "B", "V", "V", "V", "V", "V", "V", "V", "V", "V", "V", "V", "V", "B", "B", "B", "B", "B", "B", "V", "V", "V", "V", "V", "V", "B", "B", "B", "B", "B", "B", "V", "V", "V", "V", "V", "V"], "cartesian_positions_angstrom": [[2.401, 5.233, -15.479], [1.122, 7.962, -15.476], [-7.858, 13.4, -15.457], [-4.018, 5.249, -15.425], [-6.582, 10.691, -15.395], [-5.306, 7.974, -15.383], [-1.888, 4.642, -15.045], [-0.601, 1.924, -15.061], [-7.013, 15.551, -15.048], [-5.73, 12.842, -15.006], [-3.17, 7.392, -15.006], [-4.447, 10.116, -14.978], [0.098, 5.698, -14.398], [-2.452, 11.175, -14.344], [-8.864, 11.186, -14.373], [1.375, 2.993, -14.393], [-1.178, 8.439, -14.367], [-7.584, 8.475, -14.338], [2.08, 6.749, -13.884], [-8.185, 14.921, -13.868], [-3.039, 4.048, -13.824], [-6.898, 12.243, -13.811], [-4.336, 6.778, -13.789], [-5.609, 9.525, -13.745], [-0.946, 3.408, -13.469], [-2.216, 6.158, -13.451], [-6.072, 14.386, -13.424], [0.332, 0.685, -13.426], [-4.783, 11.656, -13.385], [-3.504, 8.902, -13.375], [0.398, 7.566, -12.771], [1.687, 4.842, -12.718], [-8.535, 13.054, -12.642], [-4.663, 4.869, -12.562], [-7.258, 10.435, -12.479], [-5.957, 7.654, -12.405], [-3.014, 10.863, -11.847], [-0.505, 5.332, -11.823], [0.813, 2.61, -11.775], [-3.792, 7.014, -11.765], [-8.199, 8.299, -11.806], [-1.345, 1.591, -11.741], [-1.705, 8.095, -11.674], [-6.413, 12.613, -11.665], [-7.718, 15.169, -11.68], [-2.575, 4.172, -11.664], [-5.098, 9.823, -11.533], [-9.459, 10.956, -11.524], [-5.845, 6.786, -9.862], [-7.67, 10.824, -9.764], [-9.638, 12.405, -9.636], [-3.82, 5.383, -9.734], [-0.042, 5.606, -9.53], [-2.004, 6.961, -9.542], [-11.362, 10.746, -9.506], [-4.001, 10.835, -9.506], [2.074, 6.68, -9.478], [-5.842, 12.269, -9.407], [-5.835, 8.077, -7.786], [-7.695, 9.53, -7.762], [-0.031, 4.115, -7.707], [1.914, 2.781, -7.672], [-3.853, 4.084, -7.734], [-1.91, 2.737, -7.683], [-3.941, 9.468, -7.632], [-7.648, 14.929, -7.586], [-1.975, 8.228, -7.619], [-5.743, 13.627, -7.555], [-5.77, 12.212, -5.717], [-1.938, 6.8, -5.76], [-5.795, 6.793, -5.8], [-9.616, 12.239, -5.78], [1.914, 6.819, -5.768], [-7.695, 10.862, -5.803], [-3.859, 5.434, -5.79], [-3.867, 10.866, -5.75], [-11.552, 10.906, -5.734], [-0.009, 5.452, -5.769], [-7.693, 9.519, -3.846], [-3.846, 4.08, -3.846], [-3.846, 9.519, -3.846], [-7.693, 14.959, -3.846], [0.0, 4.08, -3.846], [-5.77, 13.599, -3.846], [-1.923, 8.159, -3.846], [-5.77, 8.159, -3.846], [-9.616, 13.599, -3.846], [-1.923, 2.72, -3.846], [-5.77, 12.239, -1.923], [-1.923, 6.8, -1.923], [-5.77, 6.8, -1.923], [-9.616, 12.239, -1.923], [1.923, 6.8, -1.923], [-7.693, 10.879, -1.923], [-3.846, 5.44, -1.923], [-3.846, 10.879, -1.923], [-11.539, 10.879, -1.923], [0.0, 5.44, -1.923], [-7.693, 9.519, 0.0], [-3.846, 4.08, 0.0], [-3.846, 9.519, 0.0], [-7.693, 14.959, 0.0], [0.0, 4.08, 0.0], [-5.77, 13.599, 0.0], [-1.923, 8.159, 0.0], [-5.77, 8.159, 0.0], [-9.616, 13.599, 0.0], [-1.923, 2.72, 0.0], [-5.77, 12.239, 1.923], [-1.923, 6.8, 1.923], [-5.77, 6.8, 1.923], [-9.616, 12.239, 1.923], [1.923, 6.8, 1.923], [-7.693, 10.879, 1.923], [-3.846, 5.44, 1.923], [-3.846, 10.879, 1.923], [-11.539, 10.879, 1.923], [0.0, 5.44, 1.923], [-7.693, 9.519, 3.846], [-3.846, 4.08, 3.846], [-3.846, 9.519, 3.846], [-7.693, 14.959, 3.846], [0.0, 4.08, 3.846], [-5.77, 13.599, 3.846], [-1.923, 8.159, 3.846], [-5.77, 8.159, 3.846], [-9.616, 13.599, 3.846], [-1.923, 2.72, 3.846], [-5.772, 12.239, 5.755], [-1.912, 6.789, 5.727], [-5.757, 6.817, 5.803], [-9.624, 12.213, 5.744], [1.896, 6.777, 5.785], [-7.691, 10.871, 5.772], [-3.835, 5.44, 5.795], [-3.839, 10.904, 5.734], [-11.557, 10.868, 5.78], [-0.026, 5.421, 5.744], [-3.806, 9.481, 7.577], [-1.861, 8.222, 7.565], [-0.097, 3.973, 7.589], [1.869, 2.749, 7.601], [-5.764, 13.612, 7.652], [-7.704, 9.511, 7.692], [-7.709, 14.935, 7.701], [-5.757, 8.176, 7.751], [-3.794, 4.112, 7.752], [-1.997, 2.6, 7.771], [-3.712, 10.798, 9.461], [-5.687, 12.117, 9.436], [-1.88, 6.821, 9.385], [-7.784, 11.006, 9.5], [-0.152, 5.282, 9.49], [-9.743, 12.354, 9.521], [-7.692, 16.19, 9.714], [-5.715, 6.873, 9.756], [-3.79, 5.397, 9.784], [1.833, 6.709, 9.837], [-1.275, 4.233, 11.505], [-3.943, 9.7, 11.563], [-6.458, 14.974, 11.631], [-0.529, 8.044, 11.748], [-9.44, 13.455, 11.657], [-5.22, 12.43, 11.701], [-2.633, 7.004, 11.636], [-6.98, 8.114, 11.765], [0.023, 1.464, 11.736], [-8.222, 10.67, 11.788], [0.801, 5.293, 11.816], [-1.83, 10.76, 11.882], [-2.138, 2.08, 12.393], [-3.432, 4.816, 12.402], [2.994, 4.77, 12.546], [-4.772, 7.55, 12.502], [-6.026, 10.246, 12.71], [-7.33, 12.927, 12.739], [0.299, 3.348, 13.359], [-0.996, 6.072, 13.353], [-2.29, 8.802, 13.372], [-9.943, 11.503, 13.428], [-3.584, 11.503, 13.438], [-8.69, 8.778, 13.473], [-1.818, 3.948, 13.711], [-0.528, 1.226, 13.766], [-6.933, 14.837, 13.809], [-3.126, 6.674, 13.751], [-4.383, 9.39, 13.816], [-5.659, 12.119, 13.868], [0.054, 8.344, 14.297], [-8.914, 13.779, 14.348], [-6.364, 8.34, 14.352], [1.346, 5.616, 14.318], [-5.079, 5.624, 14.34], [-7.636, 11.056, 14.379], [-0.656, 4.556, 14.95], [0.631, 1.843, 14.986], [-1.943, 7.278, 14.958], [-3.219, 9.995, 15.009], [-9.63, 9.997, 15.032], [-4.498, 12.718, 15.049], [-1.509, 2.418, 15.354], [-2.794, 5.128, 15.352], [-7.912, 16.027, 15.406], [-4.073, 7.839, 15.399], [-6.623, 13.307, 15.46], [-5.339, 10.573, 15.452], [-6.622, 6.499, 16.206], [-7.907, 9.22, 16.228], [-9.192, 11.943, 16.214], [1.064, 3.784, 16.177], [-0.22, 6.494, 16.156], [-1.499, 9.213, 16.173], [-7.079, 11.356, 16.617], [-8.364, 14.077, 16.594], [1.894, 5.916, 16.56], [-3.236, 3.186, 16.543], [-4.512, 5.905, 16.568], [-5.797, 8.628, 16.596], [-5.078, 12.412, 17.256], [-10.21, 9.7, 17.243], [0.047, 1.539, 17.205], [-1.237, 4.248, 17.182], [-2.516, 6.964, 17.19], [-3.796, 9.686, 17.226], [-6.932, 8.033, 17.859], [-8.216, 10.756, 17.867], [-9.501, 13.477, 17.842], [0.756, 5.312, 17.813], [-0.526, 8.025, 17.806], [-1.806, 10.745, 17.83], [-6.1, 10.17, 18.257], [-7.385, 12.894, 18.257], [2.876, 4.737, 18.231], [1.594, 7.45, 18.205], [-3.534, 4.723, 18.207], [-4.818, 7.445, 18.234], [-3.536, 11.533, 19.05], [-8.661, 8.815, 19.068], [-9.943, 11.533, 19.051], [0.311, 3.37, 19.023], [-0.974, 6.083, 19.009], [-2.257, 8.804, 19.024], [-5.656, 12.115, 19.465], [-6.935, 14.836, 19.455], [-0.521, 1.234, 19.424], [-1.804, 3.947, 19.403], [-3.089, 6.665, 19.413], [-4.374, 9.39, 19.441], [-6.368, 8.336, 20.074], [-7.645, 11.056, 20.087], [-8.922, 13.773, 20.064], [1.332, 5.609, 20.032], [0.048, 8.32, 20.019], [-5.083, 5.608, 20.04], [-4.517, 12.717, 20.716], [-9.645, 9.997, 20.72], [0.617, 1.833, 20.686], [-0.67, 4.544, 20.664], [-1.955, 7.26, 20.66], [-3.236, 9.986, 20.688], [-5.346, 10.583, 21.1], [-6.627, 13.303, 21.11], [-7.905, 16.026, 21.086], [-1.496, 2.415, 21.058], [-2.784, 5.12, 21.047], [-4.068, 7.849, 21.07]]}}], "notes_on_the_results": {"notes": ["the search could add or remove atoms at the chemical potentials given, as if from a reservoir, and the interface energy includes what that gained; had the two crystals been their only source, with pure elements left over, the same cells would give 1.84 J/m², or less if those elements reacted in turn"]}, "run_times": ["structure search with the learned potential PET-MAD, 4 runs (163 to 266 atoms): 1,085 to 1,588 s each on 16 vCPUs (AMD EPYC, Intel Xeon).", "r²SCAN relaxation in our DFT code (266 atoms): 367 s on 16 vCPUs (AMD EPYC).", "r²SCAN single point in our DFT code (266 atoms): 290 s on 60 vCPUs (AMD EPYC)."]}